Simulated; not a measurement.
{"formula": "NbCuGe", "space_group": "Pnma", "property": "relaxed structure and formation energy", "method": {"name": "r²SCAN", "program": "dft", "known_error": "On alloys and other crystals with few anions or none in our tests, it missed measured formation enthalpies by 0.05 eV per atom and volumes by 1.5% on average. Its competing phases and elements may have used any of our builds. Put on one zero, their energies agreed within 0.13 meV per atom in nine of ten, but about one magnetic run in fifty ended in another state."}, "notes": ["A learned potential took the relaxation's first steps, and DFT finished it. No distortion of lower symmetry was looked for, except any that an order of spins or orbitals brings, so the crystal may be unstable against one.", "The hull is built from a list of measured and predicted phases of these elements, in the same method. Most of those were relaxed by a learned potential and then loosely by DFT, which in a few left the potential's cell as it was.", "In our tests the cohesive energies of 22 transition metals missed by 0.4 eV per atom on average, and a compound carries its elements' errors in proportion.", "The states at the Fermi level are averaged over about 0.1 eV.", "The formation energy is relative to bcc Nb, fcc Cu and diamond Ge."], "values": {"formation_energy_eV_per_atom": -0.329, "energy_above_hull_meV_per_atom": 15, "cohesive_energy_eV_per_atom": 5.06, "band_gap_eV": 0.0, "states_at_fermi_level_per_eV_per_atom": 0.1, "unenhanced_sommerfeld_coefficient_mJ_per_K2_per_mol_of_atoms": 0.22, "density_g_per_cm3": 8.61, "volume_Å3_per_atom": 14.72, "magnetic_order": "none", "dimensions_of_bonding": 3, "is_polar": false, "nearest_neighbours_Å": {"Cu–Ge": 2.39, "Nb–Ge": 2.69}, "neighbours": {"Nb": "5 Ge (2 at 2.69, 1 at 2.72 and 2 at 2.76 Å), 6 Cu (3 at 2.88, 2 at 2.92 and 1 at 3.15 Å) and 4 Nb (2 at 3.09 and 2 at 3.43 Å)", "Cu": "4 Ge (2 at 2.39, 1 at 2.40 and 1 at 2.42 Å), 6 Nb (3 at 2.88, 2 at 2.92 and 1 at 3.15 Å) and 2 Cu at 2.95 Å [distorted cuboctahedron]", "Ge": "4 Cu (2 at 2.39, 1 at 2.40 and 1 at 2.42 Å) and 5 Nb (2 at 2.69, 1 at 2.72 and 2 at 2.76 Å)"}, "shortest_distances_of_other_pairs_Å": {"Ge–Ge": 3.72}, "lowest_mixture_of_other_formulas": [{"formula": "Nb5Cu4Ge4", "space_group": "I4/m", "share_of_atoms": 0.722, "formation_energy_eV_per_atom": -0.382, "structure_is_by_analogy": true}, {"formula": "NbCuGe2", "space_group": "P4/nmm", "share_of_atoms": 0.222, "formation_energy_eV_per_atom": -0.281, "structure_is_from": "Alexandria"}, {"formula": "Cu", "share_of_atoms": 0.056}], "energy_above_that_mixture_meV_per_atom": 9}, "structure": {"cell": {"a": 6.381, "b": 3.736, "c": 7.411}, "sites": [["Nb", "4c", 0.0159, 0.25, 0.1652], ["Cu", "4c", 0.1584, 0.25, 0.5723], ["Ge", "4c", 0.283, 0.25, 0.8784]], "relaxed_in": "r²SCAN", "before_relaxation": {"source": "a calculated one from the Alexandria database", "space_group": "Pnma", "cell": {"a": 6.416, "b": 3.767, "c": 7.494}, "sites": [["Nb", "4c", 0.0168, 0.25, 0.1659], ["Cu", "4c", 0.1572, 0.25, 0.5709], ["Ge", "4c", 0.2802, 0.25, 0.8771]]}}, "notes_on_the_results": {"notes": ["The crystal lies 15 meV per atom above another structure of this formula, one from OQMD in space group P4/nmm. That structure has a formation energy of −0.344 eV per atom and 14.7 Å³ per atom, and is listed with 6 atoms in its primitive cell. On its own mesh of k-points, that structure's gap is zero in r²SCAN.", "No lower state came from starting with parallel spins.", "It has no gap, as the valence and conduction bands overlap, by at least 0.25 eV."]}, "run_times": {"relaxation_and_ground_state": ["The learned potential PET-MAD, first guess at the structure, which DFT may not use (12 atoms): 15 s on 4 vCPUs (AMD EPYC).", "r²SCAN single point, 5 runs (12 atoms): from 25 s (200 k-points, light settings) to 56 s (500 k-points) on 4 vCPUs (Intel Xeon), summing to 3.2 min.", "r²SCAN relaxation (12 atoms, 224 k-points, 7 steps): 22 s on 16 vCPUs (Intel Xeon).", "r²SCAN single point with band energies, 3 runs (12 atoms, 270 k-points): from 9 s (bands at 62 k-points) to 29 s (bands at 708 k-points) on 16 vCPUs (Intel Xeon), summing to 56 s.", "r²SCAN single point with band energies (12 atoms, 270 k-points, bands at 25 k-points): 33 s on 4 vCPUs (Intel Xeon).", "Together these used 37 vCPU-minutes."]}}